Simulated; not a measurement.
{"formula": "SrSn2Se4", "space_group": "Fdd2", "property": "relaxed structure and ground state", "method": {"name": "revPBE+D3", "program": "dft", "in_general": "The crystal is relaxed with density functional theory in a plane-wave PAW code, using revPBE+D3, with spin. That is revPBE, a GGA functional, with the D3(BJ) correction for dispersion forces. DFT starts from a learned potential's guess (PET-MAD or PET-OMat) where that lies near the starting structure, and from the starting structure too where the guess goes far. A few collinear magnetic orders are tried wherever a moment survives, and the relaxation keeps the starting symmetry unless such an order lowers it. All this is at 0 K, for perfectly ordered crystals, without zero-point energy, spin–orbit coupling or a Hubbard U."}, "structure": {"cell": {"a": 20.706, "b": 20.808, "c": 14.8}, "sites": [["Sr", "8a", 0, 0, 0], ["Sr", "8a", 0, 0, 0.477], ["Sr", "16b", 0.0037, 0.2463, 0.99], ["Sn", "16b", 0.0594, 0.1264, 0.1986], ["Sn", "16b", 0.0913, 0.378, 0.2627], ["Sn", "16b", 0.1089, 0.3731, 0.7685], ["Sn", "16b", 0.1101, 0.1246, 0.75], ["Se", "16b", 0.0397, 0.3741, 0.5926], ["Se", "16b", 0.0198, 0.1216, 0.8666], ["Se", "16b", 0.0137, 0.1286, 0.3578], ["Se", "16b", 0.0299, 0.3765, 0.0813], ["Se", "16b", 0.1076, 0.2265, 0.6528], ["Se", "16b", 0.1067, 0.023, 0.6518], ["Se", "16b", 0.1171, 0.2275, 0.1454], ["Se", "16b", 0.1173, 0.0253, 0.1456]], "relaxed_in": "revPBE+D3", "starting_structure": "a measured one from the Crystallography Open Database", "before_relaxation": {"space_group": "Fdd2", "cell": {"a": 21.892, "b": 21.893, "c": 13.547}, "sites": [["Sr", "8a", 0, 0, 0], ["Sr", "8a", 0, 0, 0.4948], ["Sr", "16b", 0.0018, 0.2473, 0.9958], ["Sn", "16b", 0.0683, 0.1254, 0.2067], ["Sn", "16b", 0.0741, 0.3748, 0.2785], ["Sn", "16b", 0.1127, 0.3761, 0.7489], ["Sn", "16b", 0.114, 0.1246, 0.7488], ["Se", "16b", 0.0317, 0.3755, 0.6107], ["Se", "16b", 0.0337, 0.1231, 0.8794], ["Se", "16b", 0.0359, 0.127, 0.3844], ["Se", "16b", 0.0369, 0.3743, 0.0979], ["Se", "16b", 0.1205, 0.2153, 0.6332], ["Se", "16b", 0.121, 0.0355, 0.6299], ["Se", "16b", 0.1222, 0.2156, 0.1301], ["Se", "16b", 0.1227, 0.034, 0.1329]]}}, "values": {"volume_Å3_per_atom": 28.47, "density_g_per_cm3": 5.34, "formation_energy_eV_per_atom": -0.831, "band_gap_eV": 1.23, "least_direct_gap_eV": 1.26, "magnetic_order": "none"}, "measured": ["The calculation began from the structure of COD 4000406 (Assoud et al., Chemistry of Materials, 2004, doi:10.1021/cm0499242)."], "notes_on_the_results": {"notes": ["Relaxed SrSn₂Se₄: space group Fdd2, 56 atoms in the primitive cell, 28.47 Å³ per atom, 5.34 g/cm³", "Neighbours: Sr1 and Sr3 have 8 Se at 3.06 to 3.38 Å [distorted SrSe₈ triangular dodecahedron]. Sr2 has 8 Se at 3.06 to 3.44 Å. Sn1 and Sn4 have 4 Se at 2.54 to 2.58 Å [SnSe₄ tetrahedron, angles 101 to 118°]. Sn2 has 5 Se (4 at 2.77 to 3.03 and 1 at 3.45 Å) and 1 Sn at 3.44 Å [2 more Se at 3.60 to 3.62 Å]. Sn3 has 4 Se at 2.86 to 3.01 Å [SnSe₄, all to one side, with angles of 84 to 135°; 2 more Se at 3.50 to 3.55 Å]. Se1, Se3, Se4, Se5, Se7 and Se8 have 2 Sn (1 at 2.54 to 2.58 and 1 at 2.86 to 3.03 Å) and 2 Sr at 3.06 to 3.38 Å. Se2 has 2 Sn at 2.54 and 2.77 Å (104° apart) and 2 Sr at 3.19 and 3.24 Å. Se6 has 3 Sn (1 at 2.57, 1 at 2.95 and 1 at 3.45 Å) and 2 Sr at 3.22 and 3.44 Å. The shortest Sr–Sn distance is 3.89 Å.", "DFT ends in this structure both from the starting structure and from a learned potential's guess.", "Formation energy: −0.831 eV per atom, from fcc Sr (space group Fm-3m), white Sn (space group I4_1/amd; revPBE+D3 puts this form 96 meV per atom lower than grey Sn) and trigonal Se (space group P3_121).", "Magnetism: no moments survive from a start with parallel spins.", "Band gap (revPBE+D3): 1.23 eV, indirect, from a point near k = (0.17, 0, 0.26) to a point near k = (0, 0, 0.41). At their nearest, the two edges' k-points lie 0.08 Å⁻¹ apart. The least direct gap is 1.26 eV, at a point near k = (0, 0, 0.34). Here k is in the reciprocal axes of the conventional cell."]}, "run_times": {"this_calculation": ["The learned potential PET-MAD, first guess at the structure, which DFT may not use (56 atoms): 29 s on 4 vCPUs (AMD EPYC).", "revPBE+D3 single point, 3 runs (56 atoms): from 51 s (3×3×3 k-mesh) to 61 s (2×2×2 k-mesh, spin-polarised) on 16 vCPUs, summing to 2.8 min.", "revPBE+D3 relaxation, 3 runs (56 atoms, 2×2×2 k-mesh): from 17 s (2 steps) to 59 s (10 steps) on 16 vCPUs (AMD EPYC), summing to 2.1 min.", "revPBE+D3 single point with band energies, 5 runs (56 atoms, 2×2×2 k-mesh): from 46 s (bands at 14 k-points) to 3.4 min (bands at 30 k-points) on 16 vCPUs (AMD EPYC), summing to 9.9 min.", "s-dftd3, D3 dispersion energies at several volumes (56 atoms): 1 s on 4 vCPUs (AMD EPYC).", "Together these used 4.0 vCPU-hours."]}}